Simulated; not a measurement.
{"material": "amorphous Zr₆₇W₂₁Si₁₂", "family": "amorphous metals", "design": {"base": "Zr", "second": "W", "second_percent": 21, "third": "Si", "third_percent": 12, "fourth": null, "fourth_percent": 0}, "nominal_atomic_percent": {"Si": 12.0, "W": 21.0, "Zr": 67.0}, "method": "One cell of this glass, which learned potentials quenched from the melt and DFT then relaxed. One cell's values scatter about the glass's. So fast a quench leaves more disorder than a real glass has, and the composition may really crystallise or unmix. VASP then calculated the cells in r²SCAN at one k-point, without spin. A cell counts as relaxed if no force is over 0.15 eV/Å. For the moduli, our DFT code relaxed the atoms of this cell further, to a tolerance of 0.01 eV/Å, in r²SCAN at one k-point, at VASP's volume and with spin treated as in VASP. Atoms moved by up to 0.53 Å, so the moduli are of a slightly different structure from the other values'. Our DFT code then relaxed the atoms again under each of six strains, at ±1%. A cell gives no moduli if an atom then moves by over 0.15 Å. One k-point is coarse for a metal, so a finer mesh could move the moduli either way. The moduli are Voigt's averages, an upper bound. Neighbours are counted within the mean of their solid-angle shells, and their means are over the atoms. The mean bond length averages each kind of bond's median. The formation energy is from the elements' crystals and molecules, whose runs had their own cutoff and k-meshes, with no correction.", "check_against_measurements": {"summary": "Against measurements on amorphous metals, this method's mean error, and its root-mean-square error in a change, were: density 3% high and 9% (31 cases); Young's modulus 9% low and 17% (58 cases, and 2 with no value). Over amorphous materials of all sorts, they were 1% high and 2% for 50 bond lengths, and 1% high and 13% for 53 coordination numbers. No formation energy or thermal conductivity was compared. Magnetisations were compared almost only for alloys rich in Fe, Co and Ni. The spins start parallel, so a dilute alloy can keep a moment here and really be no ferromagnet, as Co₄₅Y₅₅ did, with 0.12 T. Moduli for which DFT relaxed the atoms under strain, as here, weren't compared with measurements. In those that were, a learned potential proposed how the atoms shift, which relaxes them less fully, and so gives stiffer values. So this record's method is probably further below measured moduli, on average, than that comparison shows.", "properties": {"density": {"bar": "missed, with an error in a change of 9%, against a bar of 5.5% and 80% for predicting no change", "least_change_taken_as_resolved": "10%"}, "Young's modulus": {"bar": "unchecked", "least_change_taken_as_resolved": "22%"}}}, "atoms_in_the_cell": {"Si": 12, "W": 21, "Zr": 67}, "density_g_per_cm3": 8.293, "youngs_modulus_gpa": 93.816, "mean_coordination": 12.24, "mean_bond_length_angstrom": 3.089, "formation_energy_ev_per_atom": -0.043, "bulk_modulus_gpa": 115.828, "shear_modulus_gpa": 34.365, "failures": [], "structure_from_the_learned_potential": {"cubic_cell_side_angstrom": 12.75, "positions_angstrom": {"Si": [[9.17, 11.581, 0.724], [8.241, 12.244, 10.214], [5.68, 9.854, 9.864], [3.374, 12.419, 7.593], [1.992, 1.304, 2.833], [5.196, 2.416, 0.794], [8.486, 7.728, 6.548], [1.634, 7.788, 1.535], [11.583, 5.424, 2.53], [12.517, 10.662, 5.837], [4.347, 7.11, 7.688], [4.214, 0.51, 12.107]], "W": [[5.732, 7.756, 11.454], [4.885, 10.021, 4.429], [0.151, 1.451, 11.93], [10.261, 7.847, 8.339], [10.33, 9.195, 5.659], [1.135, 4.752, 5.923], [10.787, 7.686, 3.491], [11.393, 10.343, 8.117], [10.649, 1.699, 4.123], [10.312, 12.641, 8.881], [9.536, 1.063, 1.882], [1.583, 6.875, 11.733], [11.894, 6.042, 11.13], [7.804, 5.366, 5.802], [7.014, 6.892, 0.658], [8.408, 7.21, 3.946], [12.282, 1.233, 1.627], [8.895, 5.589, 8.205], [3.132, 11.171, 10.054], [8.294, 0.697, 4.712], [3.754, 7.712, 0.254]], "Zr": [[5.433, 12.687, 5.346], [1.747, 6.467, 8.294], [9.255, 2.982, 6.872], [2.547, 11.365, 5.124], [1.953, 3.527, 8.057], [10.24, 10.316, 11.024], [6.329, 4.521, 8.109], [6.333, 2.901, 5.412], [5.032, 2.791, 10.814], [11.865, 7.618, 0.645], [2.587, 1.815, 5.539], [3.766, 3.434, 3.079], [4.034, 5.596, 10.102], [12.568, 7.966, 6.466], [1.914, 12.288, 0.554], [12.215, 2.646, 6.334], [10.17, 0.841, 11.765], [4.342, 0.091, 2.25], [6.791, 7.562, 8.771], [5.544, 12.524, 9.735], [11.821, 2.195, 9.44], [5.893, 7.494, 5.436], [7.563, 0.41, 7.436], [5.96, 8.706, 2.276], [11.775, 5.212, 8.361], [9.865, 4.349, 10.715], [9.117, 8.963, 1.529], [3.056, 9.904, 2.353], [4.901, 10.079, 7.266], [9.282, 3.869, 3.47], [0.353, 3.372, 3.498], [2.415, 1.108, 10.017], [7.634, 10.177, 5.157], [7.441, 10.071, 11.88], [6.493, 5.12, 3.059], [6.983, 0.447, 12.578], [12.575, 8.459, 9.951], [12.743, 11.807, 10.391], [6.867, 1.839, 2.77], [3.782, 6.699, 3.025], [9.356, 5.884, 1.06], [7.106, 11.525, 2.471], [11.833, 11.376, 0.8], [1.648, 10.093, 7.963], [3.373, 8.492, 9.963], [4.729, 2.08, 7.818], [0.057, 12.73, 4.076], [3.962, 4.985, 5.931], [8.368, 10.194, 8.359], [7.936, 3.26, 0.354], [0.533, 0.05, 7.447], [0.847, 6.557, 3.873], [1.494, 9.648, 12.263], [1.429, 5.189, 1.14], [7.93, 2.201, 9.841], [2.834, 8.222, 5.601], [4.592, 10.558, 12.413], [11.443, 3.602, 0.468], [10.794, 5.637, 5.483], [1.18, 4.122, 10.851], [10.247, 12.304, 6.212], [2.458, 2.443, 0.376], [4.603, 5.045, 0.373], [10.149, 11.268, 3.407], [0.109, 9.51, 3.303], [7.047, 5.246, 11.029], [9.232, 7.495, 11.078]]}}, "structure_relaxed_by_dft": {"cubic_cell_side_angstrom": 12.733, "positions_angstrom": {"Si": [[9.117, 11.593, 0.685], [8.187, 12.258, 10.174], [5.702, 9.852, 9.845], [3.405, 12.373, 7.578], [2.072, 1.2, 2.891], [5.229, 2.483, 0.754], [8.448, 7.792, 6.555], [1.569, 7.776, 1.58], [11.592, 5.328, 2.63], [12.593, 10.609, 5.874], [4.35, 7.056, 7.696], [4.181, 0.457, 11.977]], "W": [[5.675, 7.744, 11.417], [4.912, 9.873, 4.381], [0.123, 1.458, 11.99], [10.247, 7.897, 8.325], [10.309, 9.212, 5.632], [0.994, 4.865, 6.087], [10.79, 7.652, 3.55], [11.403, 10.326, 8.115], [10.706, 1.686, 4.047], [10.3, 12.66, 8.867], [9.484, 1.107, 1.833], [1.47, 6.854, 11.709], [11.767, 6.107, 11.186], [7.913, 5.374, 5.821], [7.202, 6.896, 0.444], [8.39, 7.244, 3.904], [12.257, 1.214, 1.715], [8.932, 5.517, 8.258], [2.966, 11.251, 10.171], [8.316, 0.675, 4.662], [3.645, 7.716, 0.235]], "Zr": [[5.448, 12.662, 5.328], [1.729, 6.484, 8.372], [9.287, 2.926, 6.81], [2.626, 11.366, 5.096], [2.082, 3.532, 8.156], [10.248, 10.336, 10.96], [6.234, 4.637, 8.005], [6.355, 2.963, 5.402], [4.956, 2.763, 10.759], [11.82, 7.659, 0.687], [2.63, 1.808, 5.603], [3.83, 3.393, 3.087], [3.948, 5.599, 10.195], [12.538, 7.915, 6.495], [1.933, 12.263, 0.483], [12.217, 2.59, 6.316], [10.137, 0.844, 11.714], [4.417, 0.093, 2.143], [6.784, 7.589, 8.749], [5.505, 12.495, 9.64], [11.865, 2.185, 9.438], [5.868, 7.372, 5.409], [7.589, 0.406, 7.423], [5.949, 8.516, 2.119], [11.708, 5.229, 8.404], [9.854, 4.317, 10.768], [9.094, 8.994, 1.557], [3.066, 9.876, 2.352], [4.934, 10.038, 7.228], [9.184, 3.822, 3.468], [0.503, 3.352, 3.579], [2.384, 1.171, 9.921], [7.646, 10.229, 5.131], [7.432, 10.023, 11.867], [6.502, 5.15, 2.94], [6.947, 0.496, 12.538], [12.568, 8.51, 9.92], [0.003, 11.84, 10.385], [6.848, 1.845, 2.745], [3.715, 6.661, 3.043], [9.46, 5.888, 1.073], [7.04, 11.438, 2.446], [11.808, 11.372, 0.785], [1.684, 10.037, 7.962], [3.359, 8.501, 9.961], [4.828, 2.059, 7.777], [0.101, 12.666, 4.119], [3.808, 4.927, 5.922], [8.369, 10.213, 8.296], [7.978, 3.285, 0.415], [0.505, 0.063, 7.443], [0.833, 6.578, 3.926], [1.433, 9.635, 12.29], [1.391, 5.174, 1.134], [7.873, 2.256, 9.748], [2.85, 8.195, 5.602], [4.6, 10.527, 12.413], [11.373, 3.512, 0.553], [10.79, 5.553, 5.479], [1.069, 4.13, 10.906], [10.275, 12.257, 6.176], [2.473, 2.451, 0.415], [4.617, 5.118, 0.415], [10.118, 11.304, 3.336], [0.071, 9.506, 3.324], [7.038, 5.174, 10.913], [9.173, 7.484, 11.007]]}}, "run_times": ["tight r²SCAN relaxation in our DFT code, 6 runs (100 atoms): 36 to 145 s each on 16 vCPUs (AMD EPYC, Intel Xeon).", "r²SCAN relaxations in our DFT code at a strain of each sign, 31 runs (100 atoms): 59 to 227 s each on 16 vCPUs (AMD EPYC, Intel Xeon)."]}